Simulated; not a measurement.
{"material": "amorphous Si₀.₈Ta₀.₂O₂.₁ on 4H-SiC", "family": "amorphous insulators on GaN and silicon carbide", "design": {"channel": "4H-SiC", "host": "Si", "guest": "Ta", "share": 0.2, "nitrogen": 0}, "what": "one cell of amorphous Si₀.₈Ta₀.₂O₂.₁", "formula": "Ta8O84Si32", "method": "Quenched from the melt with the learned potential PET-MAD, which also gave the vibrations, and relaxed with its cell in r²SCAN (our DFT code). The gap with vibrations is from one snapshot, so its difference from the gap at rest is noisy. A gap is at Γ. It passes over one filled level for every 20 anions, and up to as many empty ones that are spread over fewer than ten atoms. The optical permittivity is from r²SCAN in VASP.", "check_against_measurements": {"summary": "Barriers for holes were compared with 18 photoemission values from three groups, mostly of simple oxides on GaN. A change of insulator within one group's values was 0.63 eV off, against 1.03 eV for predicting no change, but among the metal oxides alone it was hardly better than predicting no change. Barriers for electrons failed the same check (1.6 eV off, no better than no change), and oxynitrides, the interface's own dipole and the other properties are unchecked.", "properties": {"barrier for holes": {"bar": "missed, with an error in a change of 0.63 eV, where 0.5 was allowed and predicting no change gives 1.03", "least_change_taken_as_resolved": "0.65 eV"}}, "failed": {"barrier for electrons": "an error in a change of 1.63 eV, against a bar of 0.50 and 1.60 for predicting no change"}}, "known_limit": "Against 12 measured cases on GaN and SiC, ten of this method's conduction edges were within about 0.8 eV, as often high as low. MgO's was about 3 eV too low, and that of an oxide of Al and Ti 1.5 eV too high. So a change in the barrier for electrons between insulators was no better than predicting none.", "caveats": ["By our own rule, a cell is partly crystallised if its cations' strongest Bragg peak is over half a perfect crystal's. Glassy ones have 0.15 to 0.4 of it, and some lie between.", "The hybrid's gaps of these glasses can miss those of real films by about 2 eV either way. Silica's is 9.9 eV against a measured 8.9 (Afanas'ev and Stesmans, 2000), and MgO's barriers on GaN are 2.3 eV for holes and 0.1 for electrons, against a measured 1.2 and 2.8 (Supardan and colleagues, 2019)."], "quench_ps": 13.8, "partly_crystallised": false, "density_g_cm3": 3.104, "optical_permittivity_zz": 2.346, "gap_ev": {"r2scan": 4.8, "hse06": 6.04, "dielectric_dependent_pbe0": 8.652, "dielectric_dependent_pbe0_with_vibrations": 8.349}, "cations": {"Si": {"anions_around": 4.0, "median_bond_angstrom": 1.619}, "Ta": {"anions_around": 5.125, "median_bond_angstrom": 1.912}}, "largest_force_left_ev_angstrom": 0.042, "structure_from_learned_potential": {"lattice_angstrom": [[12.403, 0.0, 0.0], [0.0, 12.403, 0.0], [0.0, 0.0, 12.403]], "sites_fractional": [["Si", 0.9147, 0.5862, 0.4005], ["O", 0.5868, 0.2334, 0.5812], ["O", 0.6322, 0.6422, 0.7299], ["O", 0.0309, 0.0638, 0.835], ["Ta", 0.3688, 0.3844, 0.7086], ["Si", 0.6134, 0.6467, 0.8582], ["O", 0.7462, 0.9714, 0.8756], ["O", 0.226, 0.4828, 0.0502], ["Si", 0.6387, 0.2491, 0.0652], ["Si", 0.2899, 0.2526, 0.2244], ["Ta", 0.3006, 0.1778, 0.8519], ["O", 0.8922, 0.1691, 0.1833], ["O", 0.0656, 0.8442, 0.3697], ["O", 0.5488, 0.5349, 0.1205], ["O", 0.9705, 0.3181, 0.5542], ["Si", 0.876, 0.4082, 0.5799], ["Si", 0.8519, 0.8482, 0.6025], ["O", 0.0635, 0.477, 0.8427], ["Si", 0.7642, 0.9278, 0.9973], ["Ta", 0.3617, 0.7704, 0.1696], ["O", 0.8755, 0.8967, 0.4862], ["Ta", 0.2631, 0.3382, 0.0286], ["O", 0.2998, 0.5266, 0.7478], ["O", 0.1892, 0.2241, 0.9491], ["O", 0.3871, 0.8122, 0.0217], ["O", 0.705, 0.2595, 0.4028], ["O", 0.762, 0.2466, 0.0253], ["O", 0.9084, 0.5779, 0.067], ["O", 0.5312, 0.166, 0.3392], ["O", 0.8633, 0.7023, 0.4158], ["O", 0.2764, 0.5222, 0.2584], ["O", 0.7108, 0.6774, 0.1429], ["O", 0.1053, 0.5425, 0.5981], ["Si", 0.9576, 0.6135, 0.1849], ["O", 0.7409, 0.7789, 0.6098], ["O", 0.3433, 0.2285, 0.7167], ["O", 0.2996, 0.9051, 0.204], ["O", 0.5092, 0.7268, 0.1898], ["O", 0.1204, 0.6924, 0.757], ["Si", 0.5782, 0.1088, 0.6225], ["Ta", 0.4331, 0.916, 0.6733], ["O", 0.0958, 0.1179, 0.6486], ["O", 0.57, 0.3461, 0.0108], ["O", 0.8995, 0.5401, 0.2788], ["Si", 0.9553, 0.4084, 0.8116], ["Si", 0.857, 0.4638, 0.0324], ["O", 0.3735, 0.2899, 0.1242], ["Si", 0.1157, 0.0271, 0.7431], ["Si", 0.6525, 0.1949, 0.302], ["Ta", 0.9292, 0.8343, 0.3457], ["O", 0.8722, 0.43, 0.9062], ["O", 0.3778, 0.162, 0.4811], ["O", 0.5496, 0.0383, 0.5127], ["O", 0.4175, 0.9948, 0.3474], ["O", 0.686, 0.0716, 0.683], ["Si", 0.5687, 0.5493, 0.4288], ["O", 0.5292, 0.7424, 0.8823], ["O", 0.9904, 0.2805, 0.7909], ["Si", 0.6034, 0.472, 0.0195], ["Si", 0.7797, 0.0286, 0.7626], ["O", 0.3801, 0.8645, 0.8074], ["O", 0.7938, 0.0227, 0.0794], ["O", 0.9081, 0.4532, 0.6989], ["O", 0.1381, 0.7453, 0.5577], ["Si", 0.2067, 0.5628, 0.1547], ["Si", 0.4681, 0.088, 0.4221], ["O", 0.9135, 0.367, 0.1009], ["Si", 0.49, 0.0571, 0.015], ["Si", 0.8823, 0.2424, 0.0765], ["O", 0.6005, 0.6366, 0.5204], ["O", 0.6256, 0.586, 0.3156], ["O", 0.8496, 0.9457, 0.6925], ["O", 0.5921, 0.1344, 0.026], ["O", 0.0456, 0.6014, 0.4117], ["O", 0.7298, 0.4709, 0.0491], ["O", 0.2566, 0.6768, 0.1156], ["O", 0.2884, 0.1227, 0.2374], ["Si", 0.9541, 0.167, 0.8545], ["Si", 0.6283, 0.7158, 0.6207], ["O", 0.1074, 0.9042, 0.7062], ["O", 0.72, 0.0877, 0.2726], ["O", 0.7619, 0.3483, 0.5863], ["O", 0.846, 0.8219, 0.011], ["O", 0.9423, 0.7372, 0.2149], ["Si", 0.5991, 0.6313, 0.1956], ["O", 0.1885, 0.2576, 0.493], ["Si", 0.3291, 0.5925, 0.3578], ["Si", 0.7393, 0.7448, 0.0348], ["O", 0.9499, 0.7713, 0.6496], ["Si", 0.1341, 0.6288, 0.4998], ["O", 0.5045, 0.4077, 0.7218], ["Si", 0.362, 0.0154, 0.2309], ["O", 0.6392, 0.2674, 0.1947], ["O", 0.327, 0.9221, 0.5838], ["O", 0.6613, 0.8537, 0.0374], ["O", 0.5123, 0.9563, 0.9376], ["Si", 0.8269, 0.0557, 0.2028], ["O", 0.3993, 0.1258, 0.9487], ["O", 0.8901, 0.9622, 0.2615], ["Si", 0.6596, 0.3194, 0.5108], ["O", 0.5337, 0.8076, 0.6309], ["O", 0.3364, 0.3432, 0.8865], ["O", 0.7221, 0.6735, 0.9264], ["O", 0.4416, 0.5446, 0.4002], ["Ta", 0.0992, 0.2657, 0.6114], ["O", 0.4496, 0.029, 0.1346], ["O", 0.2509, 0.5923, 0.461], ["O", 0.0824, 0.5744, 0.1784], ["Si", 0.4527, 0.8412, 0.9153], ["O", 0.8412, 0.1383, 0.7985], ["O", 0.2328, 0.0531, 0.7957], ["Si", 0.3177, 0.2769, 0.4665], ["O", 0.1831, 0.2947, 0.1611], ["O", 0.3395, 0.7134, 0.3125], ["O", 0.3195, 0.3077, 0.3388], ["O", 0.8731, 0.4995, 0.4896], ["Ta", 0.1525, 0.5442, 0.7391], ["O", 0.4835, 0.0626, 0.7014], ["O", 0.3575, 0.3675, 0.5509], ["Si", 0.0777, 0.7834, 0.6672], ["O", 0.5728, 0.5325, 0.9079], ["O", 0.1688, 0.3663, 0.6945], ["O", 0.9555, 0.1936, 0.9804], ["O", 0.6005, 0.4288, 0.4712]]}, "structure_after_r2scan": {"lattice_angstrom": [[13.231, 0.223, -0.253], [0.223, 12.274, -0.11], [-0.253, -0.11, 12.164]], "sites_fractional": [["Si", 0.9452, 0.5769, 0.3973], ["O", 0.6086, 0.2523, 0.5829], ["O", 0.6321, 0.6502, 0.7196], ["O", 0.027, 0.0553, 0.8498], ["Ta", 0.3518, 0.362, 0.7321], ["Si", 0.6085, 0.6504, 0.8478], ["O", 0.7412, 0.9759, 0.8795], ["O", 0.2099, 0.4877, 0.0507], ["Si", 0.6363, 0.2452, 0.0529], ["Si", 0.2944, 0.2586, 0.2324], ["Ta", 0.282, 0.1605, 0.8689], ["O", 0.8734, 0.1736, 0.1978], ["O", 0.0559, 0.8455, 0.3734], ["O", 0.5579, 0.5346, 0.1014], ["O", 0.9752, 0.2923, 0.5512], ["Si", 0.8932, 0.3961, 0.5703], ["Si", 0.8499, 0.8366, 0.6063], ["O", 0.0626, 0.4651, 0.8501], ["Si", 0.7569, 0.9307, 0.0027], ["Ta", 0.3643, 0.7737, 0.1503], ["O", 0.8721, 0.89, 0.4918], ["Ta", 0.2491, 0.341, 0.0375], ["O", 0.2857, 0.5067, 0.772], ["O", 0.1805, 0.2196, 0.9603], ["O", 0.3777, 0.8161, 0.9975], ["O", 0.6991, 0.2748, 0.392], ["O", 0.7541, 0.2387, 0.0246], ["O", 0.904, 0.5762, 0.0626], ["O", 0.5334, 0.1769, 0.3418], ["O", 0.8904, 0.6918, 0.4204], ["O", 0.2651, 0.5392, 0.2588], ["O", 0.6995, 0.6815, 0.1449], ["O", 0.1361, 0.5332, 0.5931], ["Si", 0.9607, 0.6194, 0.1766], ["O", 0.7486, 0.7646, 0.6001], ["O", 0.3079, 0.2075, 0.7276], ["O", 0.3209, 0.9153, 0.1927], ["O", 0.5035, 0.7279, 0.1647], ["O", 0.1094, 0.675, 0.7633], ["Si", 0.5923, 0.13, 0.6273], ["Ta", 0.4599, 0.944, 0.6639], ["O", 0.0981, 0.1024, 0.6626], ["O", 0.5789, 0.3465, 0.9921], ["O", 0.9279, 0.5358, 0.2709], ["Si", 0.9608, 0.4005, 0.8144], ["Si", 0.8518, 0.4637, 0.026], ["O", 0.3631, 0.3082, 0.1335], ["Si", 0.1083, 0.0134, 0.7624], ["Si", 0.6444, 0.2, 0.2984], ["Ta", 0.9277, 0.8324, 0.3507], ["O", 0.8753, 0.4297, 0.8994], ["O", 0.3902, 0.167, 0.4826], ["O", 0.5619, 0.0534, 0.5174], ["O", 0.4398, 0.9977, 0.347], ["O", 0.6927, 0.0799, 0.6866], ["Si", 0.5588, 0.5601, 0.4239], ["O", 0.5196, 0.7389, 0.8729], ["O", 0.9881, 0.2692, 0.8056], ["Si", 0.6117, 0.4716, 0.9999], ["Si", 0.7796, 0.027, 0.767], ["O", 0.3928, 0.8804, 0.782], ["O", 0.7879, 0.0247, 0.0877], ["O", 0.9255, 0.4424, 0.6926], ["O", 0.1256, 0.7424, 0.566], ["Si", 0.1999, 0.5809, 0.1494], ["Si", 0.4793, 0.0967, 0.4239], ["O", 0.8955, 0.3645, 0.1027], ["Si", 0.4927, 0.0558, 0.0114], ["Si", 0.8667, 0.2383, 0.083], ["O", 0.5884, 0.6579, 0.5091], ["O", 0.6065, 0.5896, 0.307], ["O", 0.8382, 0.9332, 0.6999], ["O", 0.5862, 0.1342, 0.008], ["O", 0.0675, 0.5924, 0.4077], ["O", 0.7313, 0.4747, 0.0301], ["O", 0.2566, 0.6851, 0.1036], ["O", 0.3141, 0.1285, 0.2365], ["Si", 0.9508, 0.1592, 0.866], ["Si", 0.6343, 0.7276, 0.6128], ["O", 0.0953, 0.8904, 0.7228], ["O", 0.7117, 0.0897, 0.278], ["O", 0.7773, 0.3607, 0.5694], ["O", 0.8291, 0.8178, 0.0164], ["O", 0.929, 0.7411, 0.2124], ["Si", 0.5925, 0.6337, 0.1829], ["O", 0.1953, 0.2339, 0.4968], ["Si", 0.3308, 0.6067, 0.3549], ["Si", 0.726, 0.7499, 0.0375], ["O", 0.946, 0.7618, 0.6569], ["Si", 0.1477, 0.6288, 0.5014], ["O", 0.4805, 0.3644, 0.7511], ["Si", 0.3857, 0.0199, 0.228], ["O", 0.6271, 0.2637, 0.1842], ["O", 0.3679, 0.9484, 0.5601], ["O", 0.6578, 0.8654, 0.0414], ["O", 0.5108, 0.9525, 0.932], ["Si", 0.8158, 0.0592, 0.215], ["O", 0.3894, 0.1157, 0.9602], ["O", 0.8789, 0.9655, 0.276], ["Si", 0.6696, 0.3353, 0.5064], ["O", 0.5621, 0.8359, 0.6324], ["O", 0.3209, 0.328, 0.8995], ["O", 0.7062, 0.6806, 0.9251], ["O", 0.4372, 0.5494, 0.3992], ["Ta", 0.1027, 0.2442, 0.6076], ["O", 0.4713, 0.0301, 0.1375], ["O", 0.261, 0.6234, 0.4597], ["O", 0.0826, 0.6061, 0.1625], ["Si", 0.4484, 0.8439, 0.8985], ["O", 0.8469, 0.13, 0.8022], ["O", 0.2182, 0.0316, 0.8227], ["Si", 0.3126, 0.271, 0.477], ["O", 0.1866, 0.2902, 0.17], ["O", 0.3528, 0.7202, 0.2977], ["O", 0.3112, 0.3153, 0.3518], ["O", 0.9099, 0.4846, 0.4797], ["Ta", 0.1483, 0.5259, 0.7454], ["O", 0.5007, 0.0936, 0.7035], ["O", 0.3389, 0.3603, 0.5709], ["Si", 0.0663, 0.7705, 0.6771], ["O", 0.5792, 0.5304, 0.8856], ["O", 0.151, 0.3525, 0.6966], ["O", 0.942, 0.1826, 0.9951], ["O", 0.6039, 0.4456, 0.4757]]}, "run_times": ["r²SCAN and HSE06 on the channel's crystal in our DFT code (8 atoms): 8 s on 16 vCPUs (Intel Xeon).", "melt, quench and vibrations of the glass with PET-MAD, 6 runs (124 atoms): 1,035 to 2,204 s each on 4 vCPUs (AMD EPYC, Intel Xeon).", "r²SCAN relaxation of the glass in our DFT code, 6 runs (124 atoms): 179 to 843 s each on 16 vCPUs (AMD EPYC).", "levels of the glass in our DFT code, once with HSE06 and twice with dielectric-dependent PBE0, 6 runs (124 atoms): 319 to 1,192 s each on 16 vCPUs (AMD EPYC, Intel Xeon).", "melt and quench of the insulator on the channel with PET-MAD, 10 runs (273 atoms): 682 to 2,113 s each on 16 vCPUs (AMD EPYC, Intel Xeon).", "r²SCAN relaxation of the stack in our DFT code, 10 runs (369 atoms): 154 to 502 s each on 16 vCPUs (AMD EPYC, Intel Xeon)."]}